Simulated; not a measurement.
{"formula": "TlMoBr5", "space_group": "P-1", "property": "magnetic ground state among collinear orders", "method": {"name": "r²SCAN+U+rVV10 (U = 2.7 eV on Mo)", "program": "dft", "known_error": "On oxides and halides with a U in our tests, it told rightly whether a magnet has a net moment or is an antiferromagnet in 158 of 184, missed measured ordered moments by 0.3 μB on average, and gave an order to 10 of 11 that really have none. Its competing phases and elements may have used any of our builds. Put on one zero, their energies agreed within 0.13 meV per atom in nine of ten, but about one magnetic run in fifty ended in another state."}, "notes": ["The moments are spins alone, and a site's is that within a sphere whose radius is about 0.4 of its atom's shortest bond. That holds only a third to three quarters of a 4d or 5d ion's spin.", "A label such as Mo2 counts that element's sites, in the structure's order.", "The values with spin–orbit coupling rest on a further run, with no atom moved and the spins started along c. All the others leave it out.", "With a U, an order of the d orbitals can distort a crystal far more than it really does."], "caution": "Some of these results are doubtful; see the notes after them.", "values": {"magnetic_order": "ferromagnetic", "kind_of_order_is_decided_in_this_method": true, "net_moment_μB_per_formula_unit": 2.0, "magnetisation_T": 0.11, "site_moments_μB": {"Mo2": 1.66, "Mo1": 1.63, "Br3": -0.04, "Br4": -0.03}, "with_spin_orbit": {"sizes_of_spin_moments_μB": {"Mo": 1.65}, "net_spin_moment_μB_per_formula_unit": 2.0}, "without_it_on_the_same_k_points": {"sizes_of_spin_moments_μB": {"Mo": 1.65}, "net_spin_moment_μB_per_formula_unit": 2.0}, "list_of_orders": [{"order": "parallel spins", "energy_meV_per_magnetic_atom": 0}, {"order": "spins opposed in none of the Mo1–Mo2 pairs at 4.83 Å, none at 6.70 Å and all of the Mo2–Mo2 pairs at 7.18 Å", "energy_meV_per_magnetic_atom": 2.0}, {"order": "spins opposed in all of the Mo1–Mo2 pairs at 4.83 Å, none at 6.70 Å and all of the Mo2–Mo2 pairs at 7.18 Å", "energy_meV_per_magnetic_atom": 6.4}]}, "structure": {"cell": {"a": 6.954, "b": 7.178, "c": 9.394, "alpha": 78.24, "beta": 70.69, "gamma": 74}, "sites": [["Tl", "2i", 0.1595, 0.5331, 0.7301], ["Mo", "1a", 0, 0, 0], ["Mo", "1f", 0.5, 0, 0.5], ["Br", "2i", 0.1246, 0.038, 0.6996], ["Br", "2i", 0.2531, 0.6754, 0.0234], ["Br", "2i", 0.2585, 0.1738, 0.0152], ["Br", "2i", 0.3369, 0.2998, 0.3517], ["Br", "2i", 0.3841, 0.7829, 0.3784]], "relaxed_in": "r²SCAN+U+rVV10 (U = 2.7 eV on Mo)", "starting_structure": "a calculated one from the Alexandria database"}, "ground_state": {"method": "r²SCAN+U+rVV10", "program": "dft", "energy_above_hull_meV_per_atom": 90}, "notes_on_the_results": {"notes": ["By their coarse meshes of k-points, the list's energies can be several meV off.", "The crystal's relaxation began in space group C2/c with 14 atoms in the primitive cell, and didn't keep that symmetry.", "This is the lowest state found from 29 collinear starts. The list's distances and energies, per Mo, are from rougher runs with fewer k-points, on one structure close to the final one. With the two compared states relaxed and with the full k-points, the best other state (spins opposed in none of the Mo1–Mo2 pairs at 4.83 Å, none at 6.70 Å and half of Mo2–Mo2 at 7.18 Å) lies 1.1 meV per Mo higher. The list leaves out further states, from +6.5 up.", "Parallel spins gain 411 meV per Mo by a distortion that changes the crystal's symmetry, to which an opposed order led, and the comparison allows for that.", "The electrons with a U may settle in several states, and this is the lowest that a search found in this cell. The orbitals with a U have less symmetry than the starting structure, and the atoms were free to follow.", "The gap in r²SCAN+U+rVV10 may be too narrow, but a U on Mo or W can also open a gap in a crystal that is really a metal."]}}